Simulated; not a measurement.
{"formula": "LaRhBi", "space_group": "P-62m", "property": "optical response and colour of a metal", "method": {"name": "r²SCAN", "program": "dft", "known_error": "In our tests on 21 metals, its reflectance near 633 nm missed the measured one by 4 percentage points in the median, but by 19 to 28 in copper, TiN and AuAl₂, and in an earlier test by 38 in VN."}, "notes": ["The spectrum is that of independent particles, without local fields or spin–orbit coupling. The free electrons' damping isn't calculated, but taken as 0.1 eV. The transitions between bands are smeared by 0.1 eV, and their lifetimes, which would smooth peaks and dips, are left out.", "A reflectance is a flat surface's at normal incidence, and the colour is that of its mirror reflection in daylight. They and ε are means over polarisations. The film is free-standing and has that mean ε, and the sunlight is AM1.5G. The sphere is far smaller than the wavelength, and a value for a range is a mean over photon energy. The dip is the lowest clear local minimum from 390 to 750 nm, and its place is only rough.", "r²SCAN misplaces the f levels of La, so the transitions from or to them are unreliable.", "The lowest plasmon is taken as the first energy at which ε₁ rises through zero with an ε₂ under 2, or under 5 if that zero is sharp. The strongest peak of energy loss can lie far higher. Over 8 eV ε₁ often grazes zero, so the plasmon can be many eV wide, and another zero could have counted. Its energy hasn't been tested against measurement."], "structure": {"cell": {"a": 7.787, "c": 4.178}, "sites": [["La", "3f", 0.4062, 0, 0], ["Rh", "1a", 0, 0, 0], ["Rh", "2d", "1/3", "2/3", 0.5], ["Bi", "3g", 0.7405, 0, 0.5]], "relaxed_in": "r²SCAN", "starting_structure": "a calculated one from the Open Quantum Materials Database"}, "values": {"unscreened_plasma_energy_of_free_electrons_eV": 1.67, "least_unscreened_plasma_energy_over_polarisations_eV": 1.44, "polarisation_of_plasmon_and_onset": "along c", "lowest_plasmon_eV": 11.27, "interband_onset_eV": null, "reflectance_percent": {"450 nm": 49, "550 nm": 48, "633 nm": 49, "650 nm": 48}, "permittivity_at_633_nm": {"ε1": 12, "ε2": 20}, "dip_in_reflectance": {"wavelength_nm": 720, "reflectance_percent": 46}, "interband_ε2": {"0.5 eV": 52, "0.75 eV": 21, "1 eV": 12, "1.25 eV": 22, "1.5 eV": 22, "2 eV": 20, "3 eV": 20, "5 eV": 9.9}, "colour_CIELAB": {"L*": 75, "a*": 1, "b*": -1, "C*": 1}, "sunlight_absorbed_by_an_opaque_piece_percent": 51, "daylight_through_a_10_nm_film_percent": 22, "width_of_hyperbolic_range_eV": 0.0, "absorption_of_a_small_sphere_in_water_um2_per_um3": {"400 to 700 nm": 9.8, "700 to 1350 nm": 4.0}, "mean_interband_ε2_from_800_to_2500_nm": 22}, "ground_state": {"method": "r²SCAN", "program": "dft", "energy_above_hull_meV_per_atom": 29, "magnetic_order": "none"}, "notes_on_the_results": {"notes": ["The free electrons' plasma energy is 1.67 eV (1.4 across c and 2.0 along c). The plasmon is given for light polarised along c, where the crystal conducts best. That polarisation's ε₁ first rises through zero at 0.21 eV, but with an ε₂ of 57 that is too damped to count as a plasmon. The lowest zero that is sharp, or has little loss, is the plasmon at 11.27 eV.", "Up to 8 eV, the mean ε₂ of the transitions between bands has local peaks of 60 at 0.4 eV and 26 at 1.4 eV. For light polarised along c, the ε₂ of the transitions between bands is already over 1 at 0.3 eV, the lowest energy that is looked at, so no onset is given. A clear window, in which it stays under 1 just above the plasmon, is looked for only where the plasmon lies under 5 eV.", "The absorption of a small sphere of it in water has no strong, clear peak between 0.5 and 5 eV, but rises to 54 μm² per μm³ by 5 eV. The sphere's plasmon needs ε₁ near −3.5 and a small ε₂.", "From 3.48 eV to 4.27 eV, ε₁ is negative for one polarisation and positive for another, and that is the widest of several such stretches. But to count as hyperbolic it has to be larger in size than ε₂ in both, and no such range is 0.05 eV wide. Within that stretch it comes nearest at 3.96 eV, where ε is −2.8 + 14i across c and 3.1 + 14i along c."]}, "run_times": {"this_property": ["r²SCAN single point with independent-particle optics (9 atoms, 396 k-points, 113 empty bands, k·p interpolation between the k-points): 56 min on 4 vCPUs (AMD EPYC)."]}}